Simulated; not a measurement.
{"formula": "Ca5ZnO6", "space_group": "C2/m", "property": "infrared spectrum", "method": {"name": "r²SCAN, from the harmonic vibrations at Γ and the Born charges", "program": "dft", "known_error": "In our tests of r²SCAN on 200 measured infrared and Raman lines of 41 crystals, half of the frequencies were within 1.6% and nine in ten within 7%, soft ones worst, but no intensity was compared with a measurement."}, "notes": ["By symmetry, the optical modes are 7Ag + 8Bg, seen in Raman spectra alone; and 7Au + 11Bu, seen in infrared spectra alone.", "Only a few kinds of bond are examined in naming a mode's motion, so it may also stretch others.", "The lines are at their harmonic, transverse frequencies. Stability away from Γ wasn't calculated. Intensities are areas, averaged over directions and for a mole of the formula as it's written. A relative one has the largest as 100, and is null where symmetry forbids the line. Brackets give the direction of the field that is absorbed. Only the main shares of the kinetic energy are given.", "The remaining notes are on the crystal's structure and ground state.", "The gap in r²SCAN is typically 20 to 30% too narrow, by our tests."], "caution": "Some of these results are doubtful; see the notes after them.", "structure": {"cell": {"a": 5.769, "b": 10.009, "c": 5.758, "beta": 109.37}, "sites": [["Ca", "2a", 0, 0, 0], ["Ca", "4g", 0, 0.3361, 0], ["Ca", "4h", 0, 0.1672, 0.5], ["Zn", "2d", 0, 0.5, 0.5], ["O", "4i", 0.2589, 0, 0.7417], ["O", "8j", 0.2444, 0.3381, 0.7465]], "relaxed_in": "r²SCAN", "starting_structure": "a calculated one from the Alexandria database"}, "values": {"infrared_active_lines": 18, "strongest_line_cm-1": 266, "its_intensity_km_per_mol": 1590, "total_intensity_km_per_mol": 8370, "highest_polar_longitudinal_frequency_cm-1": 575, "lines": [{"frequency_cm-1": 46, "symmetry": "Bu (⊥ b)", "relative_intensity": 24, "raman_active": false, "kinetic_energy": "Zn 69%, O 22%"}, {"frequency_cm-1": 71, "symmetry": "Au (∥ b)", "relative_intensity": 22, "raman_active": false, "kinetic_energy": "Zn 71%, O 20%"}, {"frequency_cm-1": 88, "symmetry": "Bu (⊥ b)", "relative_intensity": 19, "raman_active": false, "kinetic_energy": "Zn 72%, O 17%"}, {"frequency_cm-1": 183, "symmetry": "Bg", "relative_intensity": null, "raman_active": true, "kinetic_energy": "O 79%, Ca 21%"}, {"frequency_cm-1": 192, "symmetry": "Bu (⊥ b)", "relative_intensity": 0, "raman_active": false, "kinetic_energy": "Ca 97%"}, {"frequency_cm-1": 203, "symmetry": "Bg", "relative_intensity": null, "raman_active": true, "kinetic_energy": "Ca 80%, O 20%"}, {"frequency_cm-1": 204, "symmetry": "Au (∥ b)", "relative_intensity": 8, "raman_active": false, "kinetic_energy": "Ca 94%"}, {"frequency_cm-1": 205, "symmetry": "Ag", "relative_intensity": null, "raman_active": true, "kinetic_energy": "O 92%"}, {"frequency_cm-1": 215, "symmetry": "Bu (⊥ b)", "relative_intensity": 30, "raman_active": false, "kinetic_energy": "Ca 83%, O 17%"}, {"frequency_cm-1": 229, "symmetry": "Bg", "relative_intensity": null, "raman_active": true, "kinetic_energy": "Ca 98%"}, {"frequency_cm-1": 244, "symmetry": "Bu (⊥ b)", "relative_intensity": 80, "raman_active": false, "kinetic_energy": "O 52%, Ca 44%"}, {"frequency_cm-1": 254, "symmetry": "Ag", "relative_intensity": null, "raman_active": true, "kinetic_energy": "Ca 95%"}, {"frequency_cm-1": 266, "symmetry": "Au (∥ b)", "relative_intensity": 100, "raman_active": false, "kinetic_energy": "O 57%, Ca 36%"}, {"frequency_cm-1": 276, "symmetry": "Bu (⊥ b)", "relative_intensity": 80, "raman_active": false, "kinetic_energy": "O 46%, Ca 46%"}, {"frequency_cm-1": 278, "symmetry": "Bg", "relative_intensity": null, "raman_active": true, "kinetic_energy": "Ca 94%"}, {"frequency_cm-1": 297, "symmetry": "Au (∥ b)", "relative_intensity": 3, "raman_active": false, "kinetic_energy": "Ca 95%"}, {"frequency_cm-1": 301, "symmetry": "Bu (⊥ b)", "relative_intensity": 17, "raman_active": false, "kinetic_energy": "Ca 82%"}, {"frequency_cm-1": 309, "symmetry": "Ag", "relative_intensity": null, "raman_active": true, "kinetic_energy": "Ca 93%"}, {"frequency_cm-1": 321, "symmetry": "Bg", "relative_intensity": null, "raman_active": true, "kinetic_energy": "Ca 91%"}, {"frequency_cm-1": 352, "symmetry": "Bg", "relative_intensity": null, "raman_active": true, "kinetic_energy": "O 99%", "motion": "stretches Ca–O"}, {"frequency_cm-1": 360, "symmetry": "Ag", "relative_intensity": null, "raman_active": true, "kinetic_energy": "O 97%", "motion": "stretches Ca–O"}, {"frequency_cm-1": 365, "symmetry": "Bu (⊥ b)", "relative_intensity": 10, "raman_active": false, "kinetic_energy": "O 94%", "motion": "stretches Ca–O"}, {"frequency_cm-1": 367, "symmetry": "Au (∥ b)", "relative_intensity": 33, "raman_active": false, "kinetic_energy": "O 91%", "motion": "stretches Ca–O"}, {"frequency_cm-1": 371, "symmetry": "Bg", "relative_intensity": null, "raman_active": true, "kinetic_energy": "O 92%", "motion": "stretches Ca–O"}, {"frequency_cm-1": 372, "symmetry": "Bu (⊥ b)", "relative_intensity": 14, "raman_active": false, "kinetic_energy": "Ca 76%, O 23%"}, {"frequency_cm-1": 376, "symmetry": "Bu (⊥ b)", "relative_intensity": 34, "raman_active": false, "kinetic_energy": "O 73%, Ca 24%", "motion": "stretches Ca–O"}, {"frequency_cm-1": 384, "symmetry": "Bu (⊥ b)", "relative_intensity": 42, "raman_active": false, "kinetic_energy": "O 87%", "motion": "stretches Ca–O"}, {"frequency_cm-1": 391, "symmetry": "Ag", "relative_intensity": null, "raman_active": true, "kinetic_energy": "O 99%"}, {"frequency_cm-1": 394, "symmetry": "Bg", "relative_intensity": null, "raman_active": true, "kinetic_energy": "O 95%", "motion": "stretches Ca–O"}, {"frequency_cm-1": 433, "symmetry": "Au (∥ b)", "relative_intensity": 9, "raman_active": false, "kinetic_energy": "O 98%", "motion": "stretches Ca–O"}, {"frequency_cm-1": 435, "symmetry": "Au (∥ b)", "relative_intensity": 0, "raman_active": false, "kinetic_energy": "O 100%", "motion": "stretches Ca–O"}, {"frequency_cm-1": 437, "symmetry": "Ag", "relative_intensity": null, "raman_active": true, "kinetic_energy": "O 99%", "motion": "stretches Ca–O"}, {"frequency_cm-1": 499, "symmetry": "Ag", "relative_intensity": null, "raman_active": true, "kinetic_energy": "O 100%", "motion": "stretches Ca–O"}]}, "ground_state": {"method": "r²SCAN", "program": "dft", "energy_above_hull_meV_per_atom": 58, "magnetic_order": "none"}, "notes_on_the_results": {"notes": ["The second strongest line, at 276 cm⁻¹, is 80% as strong as the strongest, so a small error could make them change places.", "The Born charges, as means over directions and each element's atoms, are 2.35 for Ca, 2.37 for Zn and −2.36 for O."]}, "run_times": {"this_property": ["r²SCAN DFPT Γ-point phonons, permittivity and Born charges with their ground state (12 atoms, 4×4×4 k-mesh, further k-points of its own for the field's response): 31 s on 16 vCPUs (AMD EPYC)."]}}